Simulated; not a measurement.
{"step": "Ti(HF)NF* → TiNF* + HF*", "face": "TiN(100)", "about": "Part of a network of reactions for the thermal atomic layer deposition of TiN on itself. The slab was cut from the crystal at rev-vdW-DF2's lattice (a = 4.230 Å), and is 6.4 Å thick, with its lowest 50% of atoms held and N and Ti outermost. In rev-vdW-DF2 it had the lowest surface energy of 6 endings with the film's own formula, of 6 low-index faces that aren't polar, each in its smallest cell. In rev-vdW-DF2's tests of this slab with Cl, CO and an adatom, a finer k-mesh than the energies' moved an energy of adsorption by up to 0.03 eV (1.4%), a wider cell (where the site was the same) by 0.010 eV (0.5%), and more held layers by 0.12 eV (6.2%), where the percentages are of those energies' mean size. Its low work function can bring the program's warning of density in the vacuum, but 7.5 Å more vacuum moved the energies of NH₃, NH₂ and Br by under 0.001 eV (0.1% of their binding). Vibrations are taken on a rigid slab, so by the reduced mass the stretch of a bond to one of its N, other than H's, can be a quarter or more too low.", "method": "Plane-wave PAW DFT in our DFT code. rev-vdW-DF2 made the structures and vibrations, from starts that learned potentials proposed, and r²SCAN+rVV10, optB88-vdW and RPBE are single points on those structures. optB88-vdW is close kin to rev-vdW-DF2, so their agreement shows little, and RPBE has no dispersion, so it binds large fragments too weakly. A star marks what is adsorbed. Each fragment is alone in its cell on a clean face, where a film that grows is crowded and rough. Energies are electronic, with no zero-point energy unless they say so. The slab is Ti48N48, with its lowest 48 atoms held, in a cell of 1.07 nm² by 25 Å, with a dipole correction. Its k-mesh is 2×2 shifted for structures and 3×3 for energies, which are extrapolated from a Gaussian smearing of 0.2 eV. Each energy had a search for lower electronic states. rev-vdW-DF2's also tested for a magnet, and the other methods have spin only where it found one. Wavenumbers are with the slab held still, so by the reduced mass the stretch of a bond to one of its atoms is too low, by up to about half where that atom is much the lighter. Reactants and products are each at their lowest found, and apart, from runs that aren't among those timed here. Atoms count as bonded within 1.22 times the sum of their covalent radii plus 0.1 Å, and hollows of different stacking aren't told apart.", "search": "The learned potential PET-MAD began 18 scans and 40 guesses with the bonds half made, and refined the lowest, which it also tried at 24 other places. Another learned potential climbed from 32 copies of the lowest tops. DFT tried 3 of the lowest paths, and a lower one may exist. Moves between sites and conformers are taken to be faster than the step. One calculator jumped between all these structures, which is the likely cause of any warning on its trajectory's energy.", "known_errors": ["Against 15 barriers of small molecules on Ru, Rh, Ir and NiAl, derived from measurements (three are those of functionals that match molecular beams, one of them RPBE), the mean absolute error was 0.41 eV (46% of the mean size) in rev-vdW-DF2, 0.50 (55%) in r²SCAN+rVV10, 0.35 (39%) in optB88-vdW and 0.16 (18%) in RPBE. On average rev-vdW-DF2 put the 7 from the gas 0.56 eV (77%) too low, the 5 splittings on the surface 0.29 eV (31%) too low and the 3 recombinations 0.28 eV (22%) too high. In rev-vdW-DF2, 29 differences between them of over 0.2 eV (0.87 on average) were 58% off, and 86% had the right sign. So rev-vdW-DF2 missed our pass mark (0.2 eV and 25%, with differences under 50% off and 85% right in sign). RPBE met it. Trends between faces are barely tested. No measured case had a halogen, a precursor or a large ligand, or was on Mo or a silicide.", "In all 26 whole reactions that were checked against tabulated enthalpies (of metal halides, carbonyls and RuO₄), all four methods put the way from the gaseous precursor to the film too far uphill, by a mean 1.6 to 1.9 eV a molecule (47% to 57% of the mean size). Their spread doesn't show this error, and how it's shared among the steps is unknown.", "A random 162 steps were searched again on PET-MAD alone, about three times as hard and from another seed. In rev-vdW-DF2 its top was over 0.1 eV lower (about 14% of a typical barrier) in 24, and that much higher in 11. Only 10 of the lower ones were converged saddles that lead to the products, and those were at most 0.5 eV lower.", "As a test of the program alone, VASP made r²SCAN+rVV10 single points on the same structures for 1099 steps of smaller fragments without spin. Its barriers differed from our DFT code's by a mean 0.004 eV (0.6% of their mean size), and by at most 0.03."], "outcome": "The top is a saddle that was converged on DFT's forces, with a negative curvature along its mode. DFT relaxations from its two sides gave the structures before and after it. Those could stop at 0.05 eV/Å, so either may be a shelf and no true minimum.", "top_above_the_reactants_eV": {"rev-vdW-DF2": 0.28, "r²SCAN+rVV10": 0.37, "optB88-vdW": 0.28, "RPBE": 0.25, "range": "0.12 eV, 41% of their mean size (0.09 eV without RPBE)"}, "rates": {"about": "By transition-state theory, at kT/h over the highest in free energy of the top and the two sides, with no tunnelling, diffusion or count of equivalent paths. Where two fragments meet, a constant is per site, and is to be multiplied by both coverages. The adsorbate's atoms vibrate harmonically on a rigid slab, with imaginary modes and those under 50 cm⁻¹ raised to that, which understates the entropy of what is loosely bound.", "°C": [200, 300, 400], "forward": {"rev-vdW-DF2_zero_point_change_to_the_top_eV": 0.01, "rev-vdW-DF2_prefactor_over_the_top_at_300_°C_per_s": "3.8e+12", "log10_rate_constant_per_s": {"rev-vdW-DF2": [9.5, 10.1, 10.5], "r²SCAN+rVV10": [8.6, 9.3, 9.8], "optB88-vdW": [9.4, 10.0, 10.4], "RPBE": [9.8, 10.3, 10.7], "range": [1.2, 1.0, 0.9], "range_without_RPBE": [0.9, 0.8, 0.7]}}}, "in_rev-vdW-DF2": {"apart": {"Ti(HF)NF*": "Ti to 1 N and 4 Ti; F to 1 Ti; N to 1 Ti", "TiNF*": "Ti to 1 N and 4 Ti; F to 1 Ti; N to 1 Ti"}, "along_the_path": {"before": {"eV_against_the_top_on_the_structures_mesh": -0.14, "parting_Ti1–F2_Å": 2.48, "bonded": "Ti to 1 N and 4 Ti; F to 1 Ti; N to 1 Ti"}, "top": {"eV_against_the_top_on_the_structures_mesh": 0.0, "parting_Ti1–F2_Å": 3.52, "bonded": "Ti to 1 N and 4 Ti; F to 1 Ti; N to 1 Ti"}, "after": {"eV_against_the_top_on_the_structures_mesh": -0.38, "parting_Ti1–F2_Å": 4.31, "bonded": "Ti to 1 N and 4 Ti; F to 1 Ti (×2); N to 1 Ti"}}, "at_the_top": {"bonds_to_the_slab_Å": {"Ti1–N(s)": [1.95], "Ti1–Ti(s)": [2.75, 2.95, 3.14, 3.22], "F4–Ti(s)": [2.25], "N5–Ti(s)": [1.91]}, "own_bonds_Å": {"F2–H3": 0.96, "Ti1–F4": 1.98, "Ti1–N5": 1.72}, "bader_charge_e": -0.5, "bader_charges_e": {"Ti1": 1.5, "F2": -0.77, "H3": 0.71, "F4": -0.77, "N5": -1.18}, "work_function_eV": {"clean": 3.17, "with_it": 3.89}, "d_band_centre_of_the_bonded_atoms_when_clean_eV": 0.79, "moment_of_the_cell_μB": 0.67, "largest_move_of_a_slab_atom_Å": 0.31, "wavenumbers_cm-1": "34i 45 102 117 173 198 214 260 301 444 539 639 775 838 3399", "structure_Å": "Ti1 0.00 0.00 2.00; F2 -2.27 2.55 2.86; H3 -2.32 1.64 2.56; F4 -1.97 0.08 2.16; N5 0.51 -1.64 2.03; Ti(s) 2.23 0.66 -0.10; Ti(s) -2.08 -0.21 -0.07; Ti(s) 0.53 -1.95 0.15; Ti(s) -0.33 2.38 -0.15; N(s) 0.07 0.22 0.07"}}, "notes": ["HF* has no energy, as it relaxed to F* + H*."], "doubts": ["Some of these results are doubtful; see the notes after them."], "notes_on_the_results": {"doubts": ["No minimum was found for HF on this face, so the barrier leaves out the products. With HF as a gas they lie 0.65 eV above the reactants in rev-vdW-DF2, and 0.37 eV above this top, so freeing it takes at least that much more."]}, "run_times": ["a search for a fragment's poses with the learned potential PET-MAD (101 atoms): 787 s on 16 vCPUs (Intel Xeon).", "a search for a step's saddles with the learned potential PET-MAD (101 atoms): 1,416 s on 16 vCPUs (Intel Xeon).", "rev-vdW-DF2 search for a saddle and its ends in our DFT code, with the learned potential PET-MAD choosing the steps, 2 runs (101 atoms): 1,155 to 1,205 s each on 16 vCPUs (AMD EPYC).", "rev-vdW-DF2 relaxation of a slab in our DFT code (96 atoms): 72 s on 16 vCPUs (Intel Xeon).", "rev-vdW-DF2 single point on a slab in our DFT code, with a search for lower electronic states, 2 runs (96 atoms): 53 to 339 s each on 16 vCPUs (AMD EPYC, Intel Xeon).", "r²SCAN+rVV10 single point on a slab in our DFT code, with a search for lower electronic states (96 atoms): 141 s on 16 vCPUs (AMD EPYC).", "optB88-vdW single point on a slab in our DFT code, with a search for lower electronic states (96 atoms): 53 s on 16 vCPUs (AMD EPYC).", "RPBE single point on a slab in our DFT code, with a search for lower electronic states (96 atoms): 125 s on 16 vCPUs (Intel Xeon).", "searches for saddles and their ends with a learned potential, and not DFT (101 atoms): 28 s on one shared H100.", "rev-vdW-DF2 single point on a slab in our DFT code, with a search for lower electronic states (101 atoms): 667 s on 32 vCPUs (Intel Xeon).", "r²SCAN+rVV10 single point on a slab in our DFT code, with a search for lower electronic states (101 atoms): 631 s on 32 vCPUs (Intel Xeon).", "optB88-vdW single point on a slab in our DFT code, with a search for lower electronic states (101 atoms): 674 s on 32 vCPUs (Intel Xeon).", "RPBE single point on a slab in our DFT code, with a search for lower electronic states (101 atoms): 863 s on 32 vCPUs (Intel Xeon).", "rev-vdW-DF2 force constants of an adsorbate by finite differences in our DFT code (101 atoms): 2,259 s on 16 vCPUs (Intel Xeon)."]}